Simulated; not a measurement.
{"property": "how strain changes a hop's barrier", "host": "zinc-blende BN", "formula": "BN", "defect": "an interstitial Be", "symbol": "Be_i", "method": "Plane-wave PAW DFT, in a supercell of 256 sites with one k-point away from Γ, Gaussian smearing of 0.01 eV and no symmetry, at 0 K and without vibrations, dispersion or spin–orbit coupling. The starts are the lowest form and the highest saddle of the lowest path for long-range travel that a search with elastic bands had found in r²SCAN, without strain and with an older build. r²SCAN relaxed the atoms to 0.005 eV/Å without strain, and to 0.01 at each strain of the series. The saddle, to twice those forces, came from a minimum-mode search that tested its curvature and order once but not its ends, and was mostly followed by relaxations across that mode and our own Newton steps along it. HSE06 and PBEsol each moved the atoms again, without strain. Each method has its own lattice and elastic constants, and its cutoff's middle is 570 eV in r²SCAN, 510 eV in HSE06 and 510 eV in PBEsol. Each relaxed cell was searched for lower electronic states. A strained one starts from the unstrained structure and magnetic order, so another form may come lower under strain. Dipoles come from the stress less the perfect supercell's, averaged over the defect's own symmetry. Charged formation energies have Kumagai and Oba's correction, with r²SCAN's static permittivity and its slope in the strain. Their dipoles take the band edge's own slope, in place of the program's estimated offset. A barrier is a plain difference of energies.", "known_error": "This kind missed its check against measurements. The main methods missed five measured migration volumes, all small, by 93% of their mean size on average. Only one was in a host with a gap, germanium, where r²SCAN has the right sign but over twice the size. No saddle's anisotropy was checked. A migration volume can depend on the supercell's size, mostly in oxides and Ge. In r²SCAN a larger supercell changed 13 of 77 migration volumes by over 10% and 0.5 Å³, with a median of 19% among those. Ten of them were among the 32 in oxides, and two among the five in Ge.", "definitions": "Strain and stress are positive in tension. The conventional cell's a lies along x and its b in the plane of x and y, and tensors are listed as xx, yy, zz, yz, xz and xy. The elastic dipole is minus the formation energy's slope in the strain, with the atoms' chemical potentials fixed. The relaxation volume is that energy's slope in the pressure, where 1 Å³ is 6.24 meV/GPa. It's the crystal's change of volume at a fixed number of sites. An atom's listed neighbours are only its nearest, and may leave out bonds that are over about a tenth longer. A charged defect's values depend on where its electrons go, and have the Fermi level tied to the valence band's top unless they name the conduction band. Where a strain splits either edge, dipoles and slopes take its mean. The barrier is the saddle's energy over the lowest form's, which needn't lie beside it, and leaves out the defect's formation. The migration dipole is the saddle's less the mean over the lowest form's orientations, and a positive migration volume means that pressure raises the barrier. Under biaxial strain the crystal is a film on the named plane with a free face, and under uniaxial stress a bar along the named direction with free sides, both by linear elasticity. Slopes are for the printed orientation under each equivalent plane or direction. The series takes at each sign the one that lowers the energy most, as if the defect could turn, and does so for the form and the saddle separately, so it gives the easiest copy of this hop, which needn't be enough for long-range travel. The barrier's slopes hold only while a strain splits the lowest form's orientations by less than kT.", "notes": ["This charge needn't be the stable one at a given Fermi level."], "host_crystal": {"space_group": "F-43m", "a_b_c_Å": {"r²SCAN": [3.61, 3.61, 3.61], "HSE06": [3.596, 3.596, 3.596], "PBEsol": [3.606, 3.606, 3.606]}, "volume_per_atom_Å3": {"r²SCAN": 5.88, "HSE06": 5.81, "PBEsol": 5.86}, "bulk_modulus_GPa": {"r²SCAN": 390, "HSE06": 404, "PBEsol": 386}, "elastic_constants_in_r²SCAN_GPa": {"C11": 823, "C12": 174, "C44": 467}, "band_gap_eV": {"r²SCAN": 5.0, "HSE06": 5.8, "PBEsol": 4.29}, "gap_under_pressure_meV_per_GPa": {"r²SCAN": 3.3, "HSE06": 3.3, "PBEsol": 2.7}}, "lowest_form": {"charge": 2, "net_spin_μB": 0, "structure_in_r²SCAN": {"point_group_within_0.04_Å": "-43m", "in_words": "One Be lies between the sites, with 4 N at 1.58 Å and 6 B at 1.93 Å.", "nearest_atoms_Å": ["Be 0.00 0.00 0.00", "N 0.91 -0.91 -0.91", "N 0.91 0.91 0.91", "N -0.91 0.91 -0.91", "N -0.91 -0.91 0.91", "B 0.00 0.00 1.93", "B -1.93 0.00 0.00", "B 1.93 0.00 0.00", "B 0.00 -1.93 0.00", "B 0.00 1.93 0.00", "B 0.00 0.00 -1.93"]}, "Bader_charges_and_volumes_in_r²SCAN": "Be +1.72 e and 1.1 Å³; the perfect host's B +2.26 e and 1.5 Å³; the perfect host's N -2.26 e and 10.3 Å³", "elastic_dipole_eV": {"r²SCAN": [16.5, 16.5, 16.5, 0.0, 0.0, 0.0], "HSE06": [16.3, 16.3, 16.3, 0.0, 0.0, 0.0], "PBEsol": [16.3, 16.3, 16.3, 0.0, 0.0, 0.0]}, "relaxation_volume_Å3": {"r²SCAN": 6.8, "HSE06": 6.5, "PBEsol": 6.8}, "relaxation_volume_with_the_Fermi_level_at_the_conduction_band_Å3": {"r²SCAN": 7.8, "HSE06": 7.5, "PBEsol": 7.6}}, "saddle": {"charge": 2, "net_spin_μB": 0, "structure_in_r²SCAN": {"point_group_within_0.04_Å": "3m", "in_words": "One Be lies between the sites, with 3 N at 1.57 Å and 3 B at 1.70 Å.", "nearest_atoms_Å": ["Be 0.00 0.00 0.00", "N 0.37 0.37 1.48", "N 0.37 -1.48 -0.37", "N -1.48 0.37 -0.37", "B -0.60 -0.60 -1.48", "B 1.48 -0.60 0.60", "B -0.60 1.48 0.60"]}, "Bader_charges_and_volumes_in_r²SCAN": "Be +1.71 e and 1.1 Å³", "elastic_dipole_eV": {"r²SCAN": [18.7, 18.7, 18.7, 3.4, 3.4, -3.4], "HSE06": [18.5, 18.5, 18.5, 3.5, 3.5, -3.5], "PBEsol": [18.6, 18.6, 18.6, 3.4, 3.4, -3.4]}, "relaxation_volume_Å3": {"r²SCAN": 7.7, "HSE06": 7.4, "PBEsol": 7.7}, "relaxation_volume_with_the_Fermi_level_at_the_conduction_band_Å3": {"r²SCAN": 8.7, "HSE06": 8.4, "PBEsol": 8.6}}, "hop": {"largest_moves_between_its_ends": "Be by (0.9, 0.9, -0.9) Å", "barrier_eV": {"r²SCAN": 1.92, "HSE06": 1.97, "PBEsol": 1.84}, "migration_dipole_eV": {"r²SCAN": [2.2, 2.2, 2.2, 3.4, 3.4, -3.4], "HSE06": [2.2, 2.2, 2.2, 3.5, 3.5, -3.5], "PBEsol": [2.3, 2.3, 2.3, 3.4, 3.4, -3.4]}, "migration_volume_Å3": {"r²SCAN": 0.9, "HSE06": 0.9, "PBEsol": 0.9}, "slopes_of_the_barrier": {"meV_per_%_of_biaxial_strain": {"(0 0 1), (0 1 0), (1 0 0)": {"r²SCAN": -35, "HSE06": -35, "PBEsol": -35}}, "meV_per_%_of_strain_under_uniaxial_stress": {"[1 1 0], [1 0 -1], [0 1 -1]": {"r²SCAN": 17, "HSE06": 17, "PBEsol": 16}, "[1 -1 0], [0 1 1], [1 0 1]": {"r²SCAN": -51, "HSE06": -52, "PBEsol": -51}}}, "classical_rates_with_an_assumed_prefactor_of_1e13_per_s": {"at_400_°C": {"log10_of_hops_per_s": {"r²SCAN": -1.3, "HSE06": -1.8, "PBEsol": -0.8}, "factor_at_1_GPa_of_pressure": {"r²SCAN": 0.91, "HSE06": 0.91, "PBEsol": 0.9}, "range_of_the_methods_in_decades": 1.0}}}, "agreement_of_the_methods": "Each of the defect's volumes and slopes has 3 methods. Of the 8 that aren't close to zero, they agree on every sign, and their range is a median 4% of the largest size.", "series_in_r²SCAN": {"hydrostatic_pressure": {"volume_change_%": [-1.5, 0.0, 1.5], "pressure_GPa": [6.04, 0.0, -5.69], "lowest_form": {"mean_distance_from_Be_to_its_4_nearest_N_Å": [1.573, 1.58, 1.587]}, "saddle": {"mean_distance_from_Be_to_its_3_nearest_N_Å": [1.557, 1.567, 1.577]}, "barrier_eV": [1.95, 1.916, 1.884]}, "biaxial_strain_on_(0 0 1)_unless_another_is_named": {"strain_%": [-2.0, -1.0, 0.0, 1.0, 2.0], "stress_GPa": [-19.91, -9.59, 0.0, 8.9, 17.17], "volume_change_per_unit_strain": 1.58, "lowest_form": {"mean_distance_from_Be_to_its_4_nearest_N_Å": [1.565, 1.573, 1.58, 1.587, 1.595]}, "saddle": {"mean_distance_from_Be_to_its_3_nearest_N_Å": [1.546, 1.556, 1.567, 1.577, 1.588]}, "barrier_eV": [1.979, 1.949, 1.916, 1.88, 1.84]}, "uniaxial_stress_along_[1 1 0]_unless_another_is_named": {"strain_%": [-1.0, 0.0, 1.0], "stress_GPa": [-9.6, 0.0, 8.99], "volume_change_per_unit_strain": 0.79, "lowest_form": {"mean_distance_from_Be_to_its_4_nearest_N_Å": [1.576, 1.58, 1.584]}, "saddle": {"direction": ["[1 1 0]", null, "[1 -1 0]"], "mean_distance_from_Be_to_its_3_nearest_N_Å": [1.563, 1.567, 1.574]}, "barrier_eV": [1.897, 1.916, 1.865]}}, "run_times": ["r²SCAN relaxation and search for lower states of the perfect supercell, in the DFT code (256 atoms): 100 s on 8 vCPUs (AMD EPYC).", "r²SCAN relaxation and search for lower states, in the DFT code (257 atoms): 165 s on 8 vCPUs (AMD EPYC 9755).", "r²SCAN relaxations and searches for lower states under strain of the perfect supercell, in the DFT code, 4 runs (256 atoms): 153 to 277 s each on 8 vCPUs (AMD EPYC).", "r²SCAN relaxations and searches for lower states under strain, in the DFT code (257 atoms): 1,121 s on 8 vCPUs (AMD EPYC 9755).", "r²SCAN saddle search and search for lower states, in the DFT code (257 atoms): 488 s on 8 vCPUs (AMD EPYC 9755).", "r²SCAN saddle searches and searches for lower states under strain, in the DFT code (257 atoms): 1,394 s on 8 vCPUs (AMD EPYC 9755).", "HSE06 relaxation and search for lower states of the perfect supercell, in the DFT code (256 atoms): 29 s on one H200.", "HSE06 relaxation and search for lower states, in the DFT code (257 atoms): 29 s on one H100.", "HSE06 saddle search and search for lower states, in the DFT code (257 atoms): 40 s on one H100.", "PBEsol relaxation and search for lower states of the perfect supercell, in the DFT code (256 atoms): 63 s on 8 vCPUs (AMD EPYC).", "PBEsol relaxation and search for lower states, in the DFT code (257 atoms): 97 s on 8 vCPUs (AMD EPYC 9755).", "PBEsol saddle search and search for lower states, in the DFT code (257 atoms): 128 s on 8 vCPUs (AMD EPYC 9755)."]}